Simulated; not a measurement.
{"formula": "YbRu2Al10", "space_group": "Cmcm", "property": "optical response and colour of a metal", "method": {"name": "r²SCAN", "program": "dft", "known_error": "In our tests on 21 metals, its reflectance near 633 nm missed the measured one by 4 percentage points in the median, but by 19 to 28 in copper, TiN and AuAl₂, and in an earlier test by 38 in VN."}, "notes": ["The spectrum is that of independent particles, without local fields or spin–orbit coupling. The free electrons' damping isn't calculated, but taken as 0.1 eV. The transitions between bands are smeared by 0.1 eV, and their lifetimes, which would smooth peaks and dips, are left out.", "A reflectance is a flat surface's at normal incidence, and the colour is that of its mirror reflection in daylight. They and ε are means over polarisations. The film is free-standing and has that mean ε, and the sunlight is AM1.5G. The sphere is far smaller than the wavelength, and a value for a range is a mean over photon energy.", "Correlation, which makes the electrons of a narrow f band heavier, is left out, so the real plasma energies are probably lower. r²SCAN misplaces the f levels of Yb, so the transitions from or to them are unreliable.", "The lowest plasmon is taken as the first energy at which ε₁ rises through zero with an ε₂ under 2, or under 5 if that zero is sharp. The strongest peak of energy loss can lie far higher. Over 8 eV ε₁ often grazes zero, so the plasmon can be many eV wide, and another zero could have counted. Its energy hasn't been tested against measurement.", "The remaining notes are on the crystal's structure and ground state.", "r²SCAN binds trivalent Yb too weakly, by about 0.6 eV for each Yb atom beyond its usual error, and divalent YbCl₂ by 0.4, in our tests against measurement. It also puts Yb's filled 4f levels too high, which narrows the gap of a compound of divalent Yb or closes it."], "caution": "The crystal's structure or ground state is in some doubt; see the notes after the results.", "values": {"unscreened_plasma_energy_of_free_electrons_eV": 2.28, "least_unscreened_plasma_energy_over_polarisations_eV": 2.0, "polarisation_of_plasmon_and_onset": "along c", "lowest_plasmon_eV": 17.31, "interband_onset_eV": null, "reflectance_percent": {"450 nm": 58, "550 nm": 57, "633 nm": 56, "650 nm": 56}, "permittivity_at_633_nm": {"ε1": 12, "ε2": 31}, "interband_ε2": {"0.5 eV": 60, "0.75 eV": 36, "1 eV": 27, "1.25 eV": 28, "1.5 eV": 24, "2 eV": 31, "3 eV": 20, "5 eV": 11}, "colour_CIELAB": {"L*": 80, "a*": -1, "b*": 0, "C*": 1}, "sunlight_absorbed_by_an_opaque_piece_percent": 44, "daylight_through_a_10_nm_film_percent": 14, "width_of_hyperbolic_range_eV": 0.0, "absorption_of_a_small_sphere_in_water_um2_per_um3": {"400 to 700 nm": 9.7, "700 to 1350 nm": 4.0}, "mean_interband_ε2_from_800_to_2500_nm": 32}, "structure": {"cell": {"a": 9.021, "b": 10.209, "c": 9.052}, "sites": [["Yb", "4c", 0, 0.123, 0.25], ["Ru", "8d", 0.25, 0.25, 0], ["Al", "8e", 0.2254, 0, 0], ["Al", "8f", 0, 0.1569, 0.5992], ["Al", "8f", 0, 0.376, 0.049], ["Al", "8g", 0.1512, 0.629, 0.25], ["Al", "8g", 0.2255, 0.3632, 0.25]], "relaxed_in": "r²SCAN", "starting_structure": "a calculated one from the Materials Project"}, "ground_state": {"method": "r²SCAN", "program": "dft", "energy_above_hull_meV_per_atom": 0, "magnetic_order": "none"}, "notes_on_the_results": {"notes": ["The free electrons' plasma energy is 2.28 eV (2.0 along a, 2.4 along b and 2.4 along c). The plasmon is given for light polarised along c, where the crystal conducts best. That polarisation's ε₁ first rises through zero at 0.59 eV, but with an ε₂ of 48 that is too damped to count as a plasmon. The lowest zero that is sharp, or has little loss, is the plasmon at 17.31 eV.", "Up to 8 eV, the mean ε₂ of the transitions between bands has a local peak of 31 at 2.0 eV. For light polarised along c, the ε₂ of the transitions between bands is already over 1 at 0.3 eV, the lowest energy that is looked at, so no onset is given. A clear window, in which it stays under 1 just above the plasmon, is looked for only where the plasmon lies under 5 eV.", "At 633 nm, depending on the polarisation, it reflects 57% along a, 51% along b and 60% along c, a contrast of 9 points.", "The absorption of a small sphere of it in water has no strong, clear peak between 0.5 and 5 eV, but rises to 50 μm² per μm³ by 5 eV. The sphere's plasmon needs ε₁ near −3.5 and a small ε₂.", "From 2.35 eV to 3.32 eV, ε₁ is negative for one polarisation and positive for another, and that is the widest of several such stretches. But to count as hyperbolic it has to be larger in size than ε₂ in both, and no such range is 0.05 eV wide. Within that stretch it comes nearest at 2.57 eV, where ε is −0.65 + 25i along a, 2.4 + 25i along b and −2.8 + 28i along c.", "The remaining notes are on the crystal's structure and ground state.", "Spin–orbit coupling takes the ground state's density of states at the Fermi level from 0.40 to 0.56 per eV per atom. So large a change may come from a sharp peak, and is then unreliable."]}, "run_times": {"this_property": ["r²SCAN single point with independent-particle optics (26 atoms, 150 k-points, 155 empty bands): 37 min on 16 vCPUs (AMD EPYC)."]}}